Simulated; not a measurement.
{"formula": "BaRh4P2", "space_group": "P4_2/mnm", "property": "relaxed structure and formation energy", "method": {"name": "r²SCAN", "program": "dft", "known_error": "On compounds other than oxides and halides in our tests, it missed measured formation enthalpies by 0.06 eV per atom and volumes by 1.6% on average. Its competing phases and elements may have used any of our builds. Put on one zero, their energies agreed within 0.13 meV per atom in nine of ten, but about one magnetic run in fifty ended in another state."}, "notes": ["A learned potential took the relaxation's first steps, and DFT finished it. No distortion of lower symmetry was looked for, except any that an order of spins or orbitals brings, so the crystal may be unstable against one.", "The hull is built from a list of measured and predicted phases of these elements, in the same method. Most of those were relaxed by a learned potential and then loosely by DFT, which in a few left the potential's cell as it was.", "In our tests the cohesive energies of 22 transition metals missed by 0.4 eV per atom on average, and a compound carries its elements' errors in proportion.", "The states at the Fermi level are averaged over about 0.1 eV.", "The formation energy is relative to bcc Ba, fcc Rh and black P (measured enthalpies usually start from red P or else from white P, which lies higher).", "Our list of phases has no other structure of this formula, so none was compared."], "values": {"formation_energy_eV_per_atom": -0.67, "energy_above_hull_meV_per_atom": 177, "cohesive_energy_eV_per_atom": 5.04, "band_gap_eV": 0.0, "states_at_fermi_level_per_eV_per_atom": 0.56, "unenhanced_sommerfeld_coefficient_mJ_per_K2_per_mol_of_atoms": 1.32, "density_g_per_cm3": 8.87, "volume_Å3_per_atom": 16.34, "magnetic_order": "none", "dimensions_of_bonding": 3, "is_polar": false, "nearest_neighbours_Å": {"Rh–P": 2.4, "Ba–P": 3.0}, "neighbours": {"Ba": "6 P (2 at 3.00 and 4 at 3.17 Å) [BaP₆ octahedron, angles 70 to 110°]", "Rh": "3 P (2 at 2.40 and 1 at 2.63 Å) and 6 Rh (4 at 2.75, 1 at 2.84 and 1 at 2.91 Å)", "P": "6 Rh (4 at 2.40 and 2 at 2.63 Å) and 3 Ba (1 at 3.00 and 2 at 3.17 Å)"}, "shortest_distances_of_other_pairs_Å": {"Ba–Rh": 3.29, "Ba–Ba": 3.64}, "lowest_mixture_of_other_formulas": [{"formula": "Rh2P", "space_group": "Fm-3m", "share_of_atoms": 0.429, "formation_energy_eV_per_atom": -0.844, "structure_is_from": "the Materials Project"}, {"formula": "BaRhP", "space_group": "P2_13", "share_of_atoms": 0.429, "formation_energy_eV_per_atom": -1.132, "structure_is_by_analogy": true}, {"formula": "Rh", "share_of_atoms": 0.143}], "energy_above_that_mixture_meV_per_atom": 177}, "structure": {"cell": {"a": 7.922, "c": 3.645}, "sites": [["Ba", "2a", 0, 0, 0], ["Rh", "8i", 0.1636, 0.583, 0], ["P", "4f", 0.2682, 0.2682, 0]], "relaxed_in": "r²SCAN", "before_relaxation": {"source": "a guess, made by putting other elements into a known structure and scaling its cell", "space_group": "P4_2/mnm", "cell": {"a": 7.737, "c": 3.832}, "sites": [["Ba", "2a", 0, 0, 0], ["Rh", "8i", 0.1661, 0.5742, 0], ["P", "4f", 0.2683, 0.2683, 0]]}}, "notes_on_the_results": {"notes": ["Through its 6 P, Ba shares edges with 2 Ba and 12 Rh, and corners with 8 Ba (Ba–P–Ba 145°) and 12 Rh. Through its 3 P, Rh shares edges with 3 Ba and 1 Rh, and corners with 3 Ba and 13 Rh (Rh–P–Rh 66 to 148°).", "No lower state came from starting with parallel or opposed spins."]}, "run_times": {"relaxation_and_ground_state": ["The learned potential PET-MAD, first guess at the structure, which DFT may not use (14 atoms): 14 s on 4 vCPUs (AMD EPYC).", "r²SCAN single point, 7 runs (14 atoms): from 9 s (160 k-points, light settings) to 21 s (400 k-points) on 4 vCPUs (AMD EPYC), summing to 1.9 min.", "r²SCAN single point, 6 runs (spin-polarised, light settings): from 7 s (14 atoms, 160 k-points) to 20 s (28 atoms, 96 k-points) on 16 vCPUs (AMD EPYC), summing to 66 s.", "r²SCAN relaxation (14 atoms, 160 k-points, 7 steps): 9 s on 16 vCPUs (AMD EPYC).", "r²SCAN single point with band energies (14 atoms, 192 k-points, bands at 118 k-points): 15 s on 16 vCPUs (AMD EPYC).", "Together these used 32 vCPU-minutes."]}}